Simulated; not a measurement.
{"formula": "LiRaRhF6", "space_group": "P312", "property": "relaxed structure and formation energy", "method": {"name": "r²SCAN", "program": "dft", "known_error": "On oxides and halides in our tests, it missed measured formation enthalpies by 0.07 eV per atom and volumes by 1% on average."}, "notes": ["A learned potential took the relaxation's first steps, and DFT finished it. No distortion of lower symmetry was looked for, except any that an order of spins or orbitals brings, so the crystal may be unstable against one.", "The values with spin–orbit coupling rest on a further run, with no atom moved. All the others leave it out.", "The hull is built from a list of measured and predicted phases of these elements, in the same method. Most of those were relaxed by a learned potential and then loosely by DFT, which in a few left the potential's cell as it was.", "In our tests the cohesive energies of 22 transition metals missed by 0.4 eV per atom on average, and a compound carries its elements' errors in proportion.", "The formation energy is relative to bcc Li, bcc Ra, fcc Rh and F₂ molecules.", "Our list of phases has no other structure of this formula, so none was compared.", "Nearly all the compounds of Ra from which the hull is built are copies of like elements' compounds, so a missing competing phase is likelier than usual.", "Radium has no stable isotope, so this crystal is radioactive.", "In our tests on compounds of Rh, Ir, Pd, Pt or Au with oxygen or a halogen, the gap in r²SCAN was typically 30 to 50% narrower than HSE06's, which may itself be too wide.", "With spin–orbit coupling a gap in r²SCAN is usually too narrow, so it needn't be nearer the real one than the gap without."], "structure": {"cell": {"a": 5.327, "c": 5.818}, "sites": [["Li", "1a", 0, 0, 0], ["Ra", "1d", "1/3", "2/3", 0.5], ["Rh", "1e", "2/3", "1/3", 0], ["F", "6l", 0.344, 0.0425, 0.8076]], "relaxed_in": "r²SCAN", "before_relaxation": {"source": "a guess, made by putting other elements into another crystal's structure, with its cell estimated from like compounds, by learned potentials and a fit to DFT's volumes", "space_group": "P312", "cell": {"a": 5.334, "c": 5.642}, "sites": [["Li", "1a", 0, 0, 0], ["Ra", "1d", "1/3", "2/3", 0.5], ["Rh", "1e", "2/3", "1/3", 0], ["F", "6l", 0.3374, 0.0442, 0.7994]]}}, "values": {"formation_energy_eV_per_atom": -2.895, "energy_above_hull_meV_per_atom": 0, "cohesive_energy_eV_per_atom": 4.42, "band_gap_eV": 2.69, "gap_is_direct": false, "least_direct_gap_eV": 2.71, "density_g_per_cm3": 5.22, "volume_Å3_per_atom": 15.89, "magnetic_order": "none", "formation_energy_with_spin_orbit_eV_per_atom": -2.897, "band_gap_with_spin_orbit_eV": 2.57, "least_direct_gap_with_spin_orbit_eV": 2.59, "dimensions_of_bonding": 3, "is_polar": false, "nearest_neighbours_Å": {"Rh–F": 1.99, "Li–F": 2.06, "Ra–F": 2.66}, "neighbours": {"Li": "6 F at 2.06 Å [LiF₆ octahedron, angles 79 to 95°]", "Ra": "6 F at 2.66 Å [RaF₆ octahedron, angles 80 to 102°]", "Rh": "6 F at 1.99 Å [RhF₆ octahedron, angles 83 to 95°]", "F": "1 Rh at 1.99 Å, 1 Li at 2.06 Å and 1 Ra at 2.66 Å"}, "shortest_distances_of_other_pairs_Å": {"Li–Rh": 3.08}, "lowest_mixture_of_other_formulas": [{"formula": "LiRaF3", "space_group": "Pm-3m", "share_of_atoms": 0.556, "formation_energy_eV_per_atom": -3.735, "structure_is_by_analogy": true}, {"formula": "RhF3", "space_group": "R-3c", "share_of_atoms": 0.444, "formation_energy_eV_per_atom": -1.811, "structure_is_from": "the Materials Project"}], "energy_above_that_mixture_meV_per_atom": -15}, "notes_on_the_results": {"notes": ["Through its 6 F, Li shares edges with 3 Rh, and corners with 6 Ra. Through its 6 F, Ra shares corners with 6 Li and 6 Rh. Through its 6 F, Rh shares edges with 3 Li, and corners with 6 Ra.", "The relaxed crystal is itself among the listed phases, one built by analogy with a form of LiBaRhF₆.", "No moments survive from a start with parallel spins.", "The band gap is indirect, from a point near k = (0.34, 0.32, 0.35) to a point near k = (0.34, 0.33, 0.09). At their nearest, the two edges' k-points lie 0.29 Å⁻¹ apart. The least direct gap lies at a point near k = (0.34, 0.31, 0.26). Here k is in the reciprocal axes of the conventional cell."]}, "run_times": {"relaxation_and_ground_state": ["The learned potential PET-MAD, first guess at the structure, which DFT may not use (9 atoms): 12 s on 4 vCPUs (AMD EPYC).", "r²SCAN single point, 3 runs (9 atoms): from 10 s (4×4×4 k-mesh) to 37 s (81 k-points, spin-polarised) on 4 vCPUs (Intel Xeon), summing to 66 s.", "r²SCAN relaxation (9 atoms, 81 k-points, 6 steps): 40 s on 4 vCPUs (Intel Xeon).", "r²SCAN single point with band energies, 3 runs (9 atoms, 81 k-points): from 14 s (bands at 44 k-points) to 46 s (bands at 63 k-points) on 4 vCPUs (Intel Xeon), summing to 76 s.", "r²SCAN+SOC single point with band energies (9 atoms, 4×4×4 k-mesh, bands at 11 k-points): 57 s on 4 vCPUs (Intel Xeon).", "r²SCAN+SOC single point with band energies (9 atoms, 4×4×4 k-mesh, with a search for the band edges over many further k-points): 57 s on 16 vCPUs (Intel Xeon).", "Together these used 32 vCPU-minutes."]}}